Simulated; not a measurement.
{"formula": "Cd8Te7Se", "space_group": "F-43m", "property": "surface energy and band edges", "of": {"face": "(1 1 0)", "termination": "half a plane of Cd4Te4, with Cd4Te3Se at 2.27 Å beneath it as cut"}, "method": {"name": "r²SCAN+rVV10 on a slab, with HSE06 for the band edges that are marked so", "program": "dft", "known_error": "In our tests on ten faces, ionisation energies were on average 0.4 eV off in HSE06 and 0.8 in r²SCAN, and up to 1.1 and 1.7 too low (MgO), and seven faces' affinities 0.3 and 0.4 eV off on average, and up to 0.9 and 1.2; the surface energy is untested."}, "notes": ["The band edges are the crystal's own, and leave out the face's states in the gap.", "The cut leaves half of one plane on each side, and a face that ends in a whole plane can have very different values.", "The cut breaks 6.8 Cd–Te (2.81 to 2.83 Å) bonds per nm², for the two new faces together.", "The slab is bare and stoichiometric. A learned potential (PET-OMat) chose its cut and starting positions, from which r²SCAN+rVV10 relaxed it, with its middle held. A reconstruction may have been missed.", "The remaining notes are on the crystal's structure and ground state.", "Without spin–orbit coupling, a narrow gap in r²SCAN+rVV10 of a compound of Sb, Te, Hg or Tl can be too wide as well as too narrow.", "With spin–orbit coupling a gap in r²SCAN+rVV10 is usually too narrow, so it needn't be nearer the real one than the gap without."], "caution": "The crystal's structure or ground state is in some doubt; see the notes after the results.", "structure": {"cell": {"a": 12.931}, "sites": [["Cd", "16e", 0.1254, 0.1254, 0.1254], ["Cd", "16e", 0.6201, 0.6201, 0.6201], ["Te", "4a", 0, 0, 0], ["Te", "24g", 0.5011, 0.25, 0.25], ["Se", "4b", 0.5, 0.5, 0.5]], "relaxed_in": "r²SCAN+rVV10", "starting_structure": "an ordered model of a disordered alloy, made by putting other elements into a structure from the Materials Project or the Crystallography Open Database and relaxing it with the learned potential PET-OMat", "slab": {"atoms": 80, "thickness_A": 22.9, "surface_cell": {"a": 9.14, "b": 12.93, "gamma": 90.0}}}, "values": {"surface_energy_J_per_m2": 0.45, "ionisation_energy_eV": 5.67, "electron_affinity_eV": 4.69, "ionisation_energy_hse06_eV": 5.91, "electron_affinity_hse06_eV": 4.52, "gap_at_face_eV": 0.81, "filled_surface_states_above_valence_top_eV": 0.17, "tensile_surface_stress_averaged_over_directions_N_per_m": 0.3, "outer_atoms_move_out_from_slab_middle_A": {"Cd": {"least": -0.74, "greatest": -0.59}, "Te": 0.18}}, "ground_state": {"method": "r²SCAN+rVV10", "program": "dft", "energy_above_hull_meV_per_atom": 7, "magnetic_order": "none"}, "notes_on_the_results": {"notes": ["The values leave out spin–orbit coupling, which takes the crystal's gap from 0.98 to 0.73 eV, and can move both band edges.", "Another cut of this face gives 0.37 J/m², as the mean of its two sides.", "The remaining notes are on the crystal's structure and ground state.", "The ground state's band edges weren't searched for again with spin–orbit coupling, so its gap with that may be too wide."]}, "run_times": {"this_property": ["The learned potential PET-OMat, first guess at the structure, which DFT may not use (16 atoms): 8 s on 4 vCPUs (Intel Xeon).", "The learned potential PET-OMat, screening and relaxations of candidate slabs, 4 runs (at most 128 atoms): from 54 s (1 face) to 2.8 min (7 faces) on 16 vCPUs, summing to 7.4 min.", "r²SCAN+rVV10 single point, 26 runs: from 23 s (32 atoms, 4 k-points, cell with vacuum) to 11 min (96 atoms, 20 k-points, cell with vacuum) on 16 vCPUs (AMD EPYC), summing to 98 min.", "r²SCAN+rVV10 single point, 5 runs: from 71 s (16 atoms, 72 k-points) to 5.3 min (48 atoms, 12 k-points, cell with vacuum) on 4 vCPUs, summing to 12 min.", "r²SCAN+rVV10 single point, 2 runs (cell with vacuum): 6 s (64 atoms, 6 k-points) and 6 s (48 atoms, 12 k-points) on one H100 GPU.", "r²SCAN+rVV10 relaxation in a fixed cell, 2 runs (cell with vacuum): 6 s (48 atoms, 6 k-points, 4 steps) and 8 s (64 atoms, 4 k-points, 6 steps) on one H100 GPU.", "r²SCAN+rVV10 relaxation in a fixed cell, 8 runs (cell with vacuum): from 57 s (32 atoms, 9 k-points, 6 steps) to 5.4 min (96 atoms, 4 k-points, 8 steps) on 16 vCPUs, summing to 27 min.", "r²SCAN+rVV10 single point with band energies, 5 runs (cell with vacuum): from 2.3 min (48 atoms, 16 k-points, bands at 12 k-points) to 11 min (80 atoms, 12 k-points, bands at 12 k-points) on 16 vCPUs (AMD EPYC), summing to 37 min.", "r²SCAN+rVV10 single point with band energies, 2 runs (16 atoms, bands at 1 k-point): 12 s (3×3×3 k-mesh) and 19 s (4×4×4 k-mesh) on 4 vCPUs (AMD EPYC).", "HSE06 single point (16 atoms, 3×3×3 k-mesh): 41 s on 16 vCPUs (AMD EPYC).", "HSE06 single point, 3 runs (4 k-points, cell with vacuum): from 23 min (48 atoms) to 4.7 h (64 atoms) on 32 vCPUs, summing to 6.0 h.", "HSE06 single point (32 atoms, 4 k-points, cell with vacuum): 37 min on 16 vCPUs (AMD EPYC).", "HSE06 single point, out of memory (64 atoms, 4 k-points, cell with vacuum): 21 s on 16 vCPUs (AMD EPYC).", "Together these used 250 vCPU-hours and 27 s of an H100.", "These runs were for 8 cuts of its faces together."]}}